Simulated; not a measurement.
{"formula": "Sc3Zr3RuBi2", "space_group": "P-62m", "property": "Mössbauer parameters", "of": {"nucleus": "99Ru"}, "method": {"name": "r²SCAN", "program": "dft", "known_error": "In our tests its isomer shifts missed 11 measured ones by 0.06 mm/s on average, of a range of 1.9."}, "notes": ["The parameters are for atoms at rest. Velocities are for the γ ray of 89.4 keV. The coupling is eQVzz, for the excited level's tabulated quadrupole moment Q of +231 mb (Stone, IAEA, INDC(NDS)-0833, 2021).", "The isomer shift is against Ru metal, from the density at the nucleus by a straight line that is fitted to the measured shifts of 11 sites. Four of those are complex ions, which we calculated in salts of our own choice. We haven't compared this nucleus's calculated couplings with measured ones.", "Spin–orbit coupling is left out, which can move the gradients at and beside Bi. In our tests it moved some heavy elements' by next to nothing, and Bi's in Bi₂Se₃ by over half."], "structure": {"cell": {"a": 7.819, "c": 3.813}, "sites": [["Sc", "3f", 0.2371, 0, 0], ["Zr", "3g", 0.6116, 0, 0.5], ["Ru", "1b", 0, 0, 0.5], ["Bi", "2c", "1/3", "2/3", 0]], "relaxed_in": "r²SCAN", "starting_structure": "a calculated one from the Open Quantum Materials Database"}, "values": {"sites": {"Ru": {"isomer_shift_mm_per_s": 0.28, "quadrupole_coupling_mm_per_s": 0.73, "Vzz_1e21_V_per_m2": 9.45, "asymmetry": 0, "Vzz_axis": "along c"}}}, "ground_state": {"method": "r²SCAN", "program": "dft", "energy_above_hull_meV_per_atom": 107, "magnetic_order": "none"}, "notes_on_the_results": {"notes": ["By Löwdin's projections, Ru's d orbitals hold 7.56 electrons, and dxy + dx²−y² − (dxz + dyz)/2 − dz² is −0.12, with z along the axis of Vzz. These counts move charge from anions to cations, so they compare only between sites with like neighbours, and to about 0.03 electron. A positive imbalance makes Vzz more positive, but uneven p orbitals, which aren't counted, often outweigh it."]}, "run_times": {"this_property": ["r²SCAN single point with electric field gradients (9 atoms, 2,541 k-points): 39 s on 16 vCPUs (Intel Xeon).", "r²SCAN single point with electric field gradients (9 atoms, 1,088 k-points): 62 s on 4 vCPUs (Intel Xeon).", "r²SCAN single point (9 atoms, 637 k-points): 28 s on 4 vCPUs (AMD EPYC).", "Together these used 16 vCPU-minutes."]}}